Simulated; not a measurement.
{"reaction": "P(OiPr)3 → P(OH)(OiPr)2 + propene", "what": "Loss of an alkene from OiPr in triisopropoxyphosphine, in the gas", "ligands": {"OiPr": "isopropoxo", "OH": "hydroxo"}, "about": "Each species is calculated as one uncharged molecule in vacuum, in its lowest form found, whatever its form in a real solid, liquid or vapour. Molecules are chosen to fill series, and some have never been made.", "series": ["Loss of an alkene from OiPr in M(OiPr)3, in the gas", "Loss of an alkene from X in PX3, in the gas"], "method": {"program": "The DFT code, in Gaussian basis sets, with all electrons and scalar relativity (X2C).", "structures": "Shapes, conformers and spins were searched with the learned potential OrbMol-v2. The lowest few of each spin were then relaxed in PBE0-D3(BJ), which also gave the harmonic vibrations. That used x2c-TZVPPall on C and H, and the energies' basis on other atoms.", "energies": "Single points on those structures, each with a search for lower electronic states, in x2c-TZVPPall (quadruple zeta from K on) with added diffuse functions, and with no counterpoise correction. Open shells are unrestricted, and so is a singlet where that lowers it. Each species has the spin that is lowest in ωB97M-V, which is the main method. ωB97M(2) is a double hybrid.", "CCSD(T)": "On restricted Hartree–Fock orbitals, in x2c-TZVPPall, plus MP2's change on going to x2c-QZVPPall with added diffuse functions. Hf to Hg instead have cc-pwCVTZ-PP and cc-pwCVQZ-PP, with core potentials. The valence is correlated, with any shells just under it, and the rest is frozen. It isn't extrapolated to a complete basis.", "thermal_terms": "An ideal gas at 1 bar, of rigid rotors with PBE0-D3(BJ)'s unscaled harmonic vibrations. The entropy of modes under about 100 cm⁻¹ is damped by Grimme's formula. Only one conformer counts, so entropies and free energies of floppy molecules are rough. All the methods share these terms, and the spin–orbit shift.", "charges_and_bond_orders": "Intrinsic charges and spin populations come from the DFT code's own form of intrinsic atomic orbitals, and bond orders are Wiberg–Mayer indices in similar orbitals.", "spin_orbit_coupling": "Only degenerate radicals' first-order lowering is counted, from their PBE0 orbitals, or for a free atom from the DFT code's built-in PBE atom."}, "check_against_measurements": "This kind of step is unchecked, as the check had no such case. On 16 measured enthalpies of reductive elimination (of H2, CH4, SiH4 or a halogen, mostly from groups 13 and 14), ωB97M-V is off by a mean of 11 kJ/mol (3.7%), and passes the marks that were set beforehand.", "check_of_the_search": "Of 139 random reactions that were searched again, with 2.5 times the effort and other random starts, 0 of 263 species and 2 of 32 saddles came out over 4 kJ/mol lower. The largest fall in a barrier was 41 kJ/mol (13%). The reaction enthalpies moved by a mean of 0.1 kJ/mol (0.04%). That leaves out 1 whose repeat hadn't ended.", "products_less_reactants": {"enthalpy_at_298_K_kJ_per_mol": {"ωB97M-V": 68.4, "PBE0-D3(BJ)": 74.5, "r²SCAN-D4": 70.9, "ωB97M(2)": 70.5, "CCSD(T)": 66.3}, "agreement": "The 5 values agree on its sign. They span 8 kJ/mol, or 12% of ωB97M-V's.", "its_parts_kJ_per_mol": {"ωB97M-V electronic energy": 79.3, "spin–orbit shift": 0.0, "PBE0-D3(BJ) zero-point energy": -13.5, "heating to 298 K": 2.5}, "PBE0-D3(BJ)_entropy_at_298_K_J_per_mol_K": 191, "ωB97M-V_Gibbs_energy_at_1_bar_kJ_per_mol": {"298 K": 11, "500 K": -29, "700 K": -70}, "D3(BJ)_dispersion's_part_of_PBE0's_value_kJ_per_mol": 16.1}, "barrier": {"path": "One step, in the reactant's spin, in which a hydrogen moves from the alkyl group's second carbon to the ligand's donor atom, whose bond to that group breaks. No other mechanism was searched, and one may be faster.", "search": "It's the lowest found in 48 tries with the learned potential OrbMol-v2, refined in PBE0-D3(BJ). It was followed downhill to both sides in PBE0-D3(BJ) too.", "check_against_measurements": "This kind of step is unchecked, as the check had no such case. A check on 9 measured activation energies (of β-hydride elimination from alkyls of B, Al and Ga, and of the decay of SiH4, Si2H6 and GeH4) missed its marks, as only 5 gave a saddle in PBE0. With ωB97M-V added for such saddles, 9 of the same cases give one, and ωB97M-V is off by a mean of 10 kJ/mol (6.3%), and most on Si2H6, whose saddle lies under its products. Its changes between like molecules are 83% off, and too few are clear for a verdict.", "from_the_separate_reactants_to_the_saddle_without_tunnelling": {"enthalpy_at_298_K_kJ_per_mol": {"ωB97M-V": 236.9, "PBE0-D3(BJ)": 229.4, "r²SCAN-D4": 212.6, "ωB97M(2)": 240.1, "CCSD(T)": 244.1}, "agreement": "The 5 values agree on its sign. They span 31 kJ/mol, or 13% of ωB97M-V's.", "its_parts_kJ_per_mol": {"ωB97M-V electronic energy": 257.4, "spin–orbit shift": 0.0, "PBE0-D3(BJ) zero-point energy": -21.7, "heating to 298 K": 1.3}, "PBE0-D3(BJ)_entropy_at_298_K_J_per_mol_K": 11, "ωB97M-V_Gibbs_energy_at_1_bar_kJ_per_mol": {"298 K": 234, "500 K": 232, "700 K": 230}, "D3(BJ)_dispersion's_part_of_PBE0's_value_kJ_per_mol": -1.6}, "saddle_in_PBE0-D3(BJ)": {"imaginary_wavenumber_cm⁻¹": 1488, "breaking": [{"bond": "C–H", "length_Å": 1.263, "order": 0.48}, {"bond": "O–C", "length_Å": 2.205, "order": 0.23}], "forming": [{"bond": "O–H", "length_Å": 1.441, "order": 0.24}], "moving_hydrogen's_intrinsic_charge_e": 0.34, "centre's_intrinsic_charge_e": 1.2, "atoms_Å": "P 0.000 0.000 0.000; C -3.658 -0.199 -1.490; C -2.794 -1.283 -1.001; C -3.089 -2.097 0.095; O -1.528 -0.052 0.319; H -4.334 0.163 -0.716; H -3.069 0.620 -1.896; H -4.266 -0.623 -2.301; H -1.913 -1.519 -1.589; H -2.299 -1.241 0.582; H -2.582 -3.050 0.180; H -4.059 -1.999 0.569; C 0.526 -3.340 1.138; C 1.265 -2.324 0.291; C 2.255 -2.971 -0.654; O 0.334 -1.572 -0.476; H 1.222 -3.925 1.742; H -0.033 -4.028 0.499; H -0.176 -2.843 1.810; H 1.803 -1.635 0.956; H 1.735 -3.634 -1.350; H 2.991 -3.559 -0.103; H 2.783 -2.213 -1.234; C 1.158 -0.059 -3.406; C 1.090 0.880 -2.220; C 1.141 2.338 -2.621; O -0.127 0.646 -1.514; H 1.100 -1.095 -3.071; H 0.323 0.134 -4.084; H 2.089 0.082 -3.960; H 1.935 0.668 -1.550; H 2.059 2.557 -3.170; H 0.290 2.579 -3.261; H 1.100 2.978 -1.740"}}, "rates": {"method": "Transition-state theory for this one path, with no tunnelling or recrossing. It's capped where the step or its reverse would outrun the collisions of hard spheres 5 Å across. It's the forward rate alone, in the high-pressure limit, so a small molecule at a reactor's pressure can be far slower, and a surface far faster. The rates aren't checked against measurements, and an error of 10 kJ/mol changes one 8-fold at 300 °C. The methods share their entropies, whose error can be tenfold too, and isn't in the spread.", "200 °C": {"log10_of_the_rate_per_s": {"ωB97M-V": -12.6, "PBE0-D3(BJ)": -11.8, "r²SCAN-D4": -9.9, "ωB97M(2)": -13.0, "CCSD(T)": -13.4}, "spread_across_methods_in_powers_of_ten": 3.5, "in_ωB97M-V": {"set_by": "the saddle", "ΔH_kJ_per_mol": 238, "log10_of_the_prefactor_of_exp(−ΔH/RT)_per_s": 13.6}}, "300 °C": {"log10_of_the_rate_per_s": {"ωB97M-V": -8.0, "PBE0-D3(BJ)": -7.3, "r²SCAN-D4": -5.8, "ωB97M(2)": -8.3, "CCSD(T)": -8.6}, "spread_across_methods_in_powers_of_ten": 2.9, "in_ωB97M-V": {"set_by": "the saddle", "ΔH_kJ_per_mol": 238, "log10_of_the_prefactor_of_exp(−ΔH/RT)_per_s": 13.7}}, "400 °C": {"log10_of_the_rate_per_s": {"ωB97M-V": -4.7, "PBE0-D3(BJ)": -4.1, "r²SCAN-D4": -2.8, "ωB97M(2)": -5.0, "CCSD(T)": -5.3}, "spread_across_methods_in_powers_of_ten": 2.4, "in_ωB97M-V": {"set_by": "the saddle", "ΔH_kJ_per_mol": 238, "log10_of_the_prefactor_of_exp(−ΔH/RT)_per_s": 13.8}}}, "species": [{"species": "P(OiPr)3", "name": "triisopropoxyphosphine", "formula": "C9H21O3P", "spin": "singlet", "starts_relaxed": {"by the learned potential": 48, "by DFT, until clearly higher": 2}, "in_PBE0-D3(BJ)": {"bonds_to_the_centre": [{"ligand": "OiPr", "count": 1, "distances_Å": {"P–O": 1.606}, "bond_order": 0.88, "relaxed_force_constant_N_per_m": 458, "ligand's_intrinsic_charge_e": -0.39}, {"ligand": "OiPr", "count": 1, "distances_Å": {"P–O": 1.643}, "bond_order": 0.79, "relaxed_force_constant_N_per_m": 383, "ligand's_intrinsic_charge_e": -0.43}, {"ligand": "OiPr", "count": 1, "distances_Å": {"P–O": 1.63}, "bond_order": 0.8, "relaxed_force_constant_N_per_m": 420, "ligand's_intrinsic_charge_e": -0.41}], "angles_degrees": {"O–P–O": [97, 98, 104]}, "centre's_charge_e": {"intrinsic": 1.23, "Bader": 2.3}, "dipole_moment_D": 1.73, "highest_filled_level_eV": -6.75, "orbital_gap_eV": 6.57, "zero_point_energy_kJ_per_mol": 782.0, "entropy_at_298_K_J_per_mol_K": 549, "strongest_harmonic_infrared_bands_[cm⁻¹,km/mol]": [[760, 114], [1002, 704], [1410, 96], [3052, 104], [3134, 183]], "atoms_Å": "P 0.000 0.000 0.000; C -3.381 0.044 -1.178; C -2.445 -0.968 -0.559; C -3.169 -2.022 0.245; O -1.546 -0.278 0.335; H -3.958 0.549 -0.400; H -2.819 0.791 -1.737; H -4.078 -0.451 -1.857; H -1.851 -1.447 -1.342; H -2.465 -2.741 0.666; H -3.876 -2.561 -0.388; H -3.722 -1.559 1.064; C 0.523 -3.145 1.345; C 1.385 -2.174 0.567; C 2.510 -2.856 -0.177; O 0.588 -1.481 -0.399; H 1.126 -3.693 2.072; H 0.062 -3.866 0.666; H -0.267 -2.619 1.881; H 1.805 -1.434 1.261; H 2.107 -3.574 -0.894; H 3.161 -3.390 0.518; H 3.111 -2.126 -0.722; C 1.236 -0.084 -3.340; C 0.998 0.923 -2.236; C 0.818 2.333 -2.750; O -0.188 0.559 -1.520; H 1.340 -1.085 -2.923; H 0.394 -0.082 -4.034; H 2.143 0.165 -3.896; H 1.850 0.902 -1.542; H 1.701 2.655 -3.307; H -0.046 2.381 -3.416; H 0.655 3.027 -1.925"}}, {"species": "P(OH)(OiPr)2", "name": "hydroxydiisopropoxyphosphine", "formula": "C6H15O3P", "spin": "singlet", "starts_relaxed": {"by the learned potential": 40, "by DFT, until clearly higher": 3}, "in_PBE0-D3(BJ)": {"bonds_to_the_centre": [{"ligand": "OH", "count": 1, "distances_Å": {"P–O": 1.619}, "bond_order": 0.86, "relaxed_force_constant_N_per_m": 448, "ligand's_intrinsic_charge_e": -0.42}, {"ligand": "OiPr", "count": 1, "distances_Å": {"P–O": 1.625}, "bond_order": 0.82, "relaxed_force_constant_N_per_m": 436, "ligand's_intrinsic_charge_e": -0.41}, {"ligand": "OiPr", "count": 1, "distances_Å": {"P–O": 1.637}, "bond_order": 0.8, "relaxed_force_constant_N_per_m": 398, "ligand's_intrinsic_charge_e": -0.42}], "angles_degrees": {"O–P–O": [97, 103]}, "centre's_charge_e": {"intrinsic": 1.25, "Bader": 2.31}, "dipole_moment_D": 1.99, "highest_filled_level_eV": -6.96, "orbital_gap_eV": 6.79, "zero_point_energy_kJ_per_mol": 559.1, "entropy_at_298_K_J_per_mol_K": 476, "strongest_harmonic_infrared_bands_[cm⁻¹,km/mol]": [[761, 100], [852, 238], [885, 89], [1001, 346], [1023, 121]], "atoms_Å": "P 0.000 0.000 0.000; O -1.558 -0.380 0.222; H -2.113 -0.127 -0.525; C 1.694 -1.606 -2.881; C 1.353 -0.287 -2.227; C 1.262 0.858 -3.211; O 0.089 -0.437 -1.563; H 1.757 -2.401 -2.138; H 0.924 -1.873 -3.607; H 2.651 -1.539 -3.402; H 2.118 -0.053 -1.473; H 0.994 1.781 -2.698; H 0.499 0.645 -3.963; H 2.217 0.999 -3.720; C 1.166 3.570 0.403; C 0.238 2.475 0.878; C -1.064 3.007 1.435; O -0.034 1.619 -0.239; H 0.690 4.146 -0.393; H 1.409 4.249 1.222; H 2.094 3.149 0.015; H 0.745 1.883 1.652; H -1.709 2.190 1.759; H -1.593 3.582 0.671; H -0.876 3.660 2.289"}}, {"species": "propene", "name": "propene", "formula": "C3H6", "smiles": "C=CC", "spin": "singlet"}], "run_times": ["search over shapes, conformers and spins, with the learned potential OrbMol-v2, 3 runs (9 to 34 atoms): 18 to 154 s each on 4 vCPUs (AMD EPYC).", "PBE0-D3(BJ) relaxations and vibrations, in the DFT code (34 atoms): 275 s on 16 vCPUs (AMD EPYC).", "single points in four functionals, with PBE0's charges and bond orders, in the DFT code, 2 runs (34 atoms): 158 to 169 s each on 16 vCPUs (AMD EPYC).", "PBE0-D3(BJ) relaxations and vibrations, in the DFT code (25 atoms): 203 s on 8 vCPUs (AMD EPYC).", "single points in four functionals, with PBE0's charges and bond orders, in the DFT code (25 atoms): 167 s on 8 vCPUs (AMD EPYC).", "PBE0-D3(BJ) relaxations and vibrations, in the DFT code (9 atoms): 12 s on 4 vCPUs (AMD EPYC).", "single points in four functionals, with PBE0's charges and bond orders, in the DFT code (9 atoms): 27 s on 4 vCPUs (AMD EPYC).", "CCSD(T) in a triple-zeta basis, and MP2 in a quadruple-zeta one, in the DFT code, 3 runs (25 to 34 atoms): 26 to 58 s each on one H200.", "CCSD(T) in a triple-zeta basis, and MP2 in a quadruple-zeta one, in the DFT code (9 atoms): 7 s on 8 vCPUs (AMD EPYC).", "search for the saddle point, with the learned potential OrbMol-v2 (34 atoms): 1,149 s on 4 vCPUs (AMD EPYC).", "PBE0-D3(BJ) saddle search and vibrations, in the DFT code (34 atoms): 405 s on 16 vCPUs (AMD EPYC)."]}